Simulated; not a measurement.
{"formula": "CaPd5Ga2", "space_group": "Immm", "property": "Bader charges", "method": {"name": "r²SCAN, with Bader's analysis of the density", "program": "our DFT code", "known_error": "In our tests on over 100 crystals, our DFT code's and VASP's mean charges of an element differed by 0.01 e in the median, and by about 0.3 e at most, in perchlorates, where our DFT code's match a calculation with all the electrons."}, "notes": ["Sites are numbered by element in the order of the structure's list, and are given only where an element's atoms differ by 0.05 e or more.", "A Bader charge is not an oxidation state: in a salt it's usually smaller, and in an alloy it also counts how the atoms share the space.", "Our own script averages the atoms' charges, and gives any maximum of the density on a bond between two like atoms of a non-metal or metalloid to those atoms.", "Electrons between the atoms, as in an electride, count as an atom's unless the density has a maximum there."], "values": {"mean_charges_e": {"Ca": 1.46, "Pd": -0.48, "Ga": 0.47}, "charges_of_unlike_sites_e": {"Pd1": -0.36, "Pd2": -0.51}, "mean_basin_volumes_Å3": {"Ca": 14.1, "Pd": 19.4, "Ga": 13.6}}, "structure": {"cell": {"a": 3.888, "b": 7.051, "c": 10.088}, "sites": [["Ca", "2a", 0, 0, 0], ["Pd", "2d", 0.5, 0, 0.5], ["Pd", "8l", 0, 0.1975, 0.357], ["Ga", "4j", 0.5, 0, 0.2587]], "relaxed_in": "r²SCAN", "starting_structure": "a calculated one from the Alexandria database"}, "ground_state": {"method": "r²SCAN", "program": "our DFT code", "energy_above_hull_meV_per_atom": 50, "magnetic_order": "none"}, "run_times": {"this_property": ["Our DFT code, r²SCAN single point with Bader charges (8 atoms, 640 k-points): 32 s on 4 vCPUs (AMD EPYC)."]}}